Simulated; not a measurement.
{"formula": "Pr14C14Cl9", "space_group": "Pc", "property": "Bader charges", "method": {"name": "r²SCAN, with Bader's analysis of the density", "program": "our DFT code", "known_error": "In our tests on ten compounds of lanthanides with 4f in the core, our DFT code's charge on the lanthanide was 0.03 to 0.08 e higher than VASP's, and no other element's differed by more."}, "notes": ["Sites are numbered by element in the order of the structure's list, and are given only where an element's atoms differ by 0.05 e or more.", "A Bader charge is not an oxidation state: in a salt it's usually smaller, and in an alloy it also counts how the atoms share the space.", "Our own script averages the atoms' charges, and gives any maximum of the density on a bond between two like atoms of a non-metal or metalloid to those atoms.", "Electrons between the atoms, as in an electride, count as an atom's unless the density has a maximum there.", "The remaining notes are on the crystal's structure and ground state.", "Pr is calculated as trivalent, with its 4f electrons held in the core, so their moment and levels are left out. Its PAW file is pslibrary's, regenerated with an added f projector that was set by agreement with VASP."], "values": {"mean_charges_e": {"Pr": 1.72, "C": -1.18, "Cl": -0.84}, "charges_of_unlike_sites_e": {"Pr1": 1.7, "Pr2": 1.71, "Pr3": 1.73, "Pr4": 1.71, "Pr5": 1.76, "Pr6": 1.75, "Pr7": 1.74, "Pr8": 1.77, "Pr9": 1.7, "Pr10": 1.73, "Pr11": 1.71, "Pr12": 1.69, "Pr13": 1.69, "Pr14": 1.69, "C1": -1.21, "C2": -1.18, "C3": -1.18, "C4": -1.17, "C5": -1.2, "C6": -1.21, "C7": -1.1, "C8": -1.16, "C9": -1.22, "C10": -1.17, "C11": -1.21, "C12": -1.21, "C13": -1.11, "C14": -1.16}, "mean_basin_volumes_Å3": {"Pr": 21.0, "C": 15.4, "Cl": 28.5}}, "structure": {"cell": {"a": 7.677, "b": 29.936, "c": 6.868, "beta": 103.85}, "sites": [["Pr", "2a", 0, 0.0302, 0], ["Pr", "2a", 0.0089, 0.3984, 0.5189], ["Pr", "2a", 0.0791, 0.1035, 0.507], ["Pr", "2a", 0.0856, 0.33, 0.0116], ["Pr", "2a", 0.1598, 0.1712, 0.9927], ["Pr", "2a", 0.1621, 0.2586, 0.4986], ["Pr", "2a", 0.5538, 0.4561, 0.2906], ["Pr", "2a", 0.6218, 0.0436, 0.271], ["Pr", "2a", 0.6326, 0.3858, 0.7774], ["Pr", "2a", 0.7015, 0.1125, 0.7567], ["Pr", "2a", 0.7098, 0.3181, 0.2698], ["Pr", "2a", 0.7818, 0.1857, 0.2645], ["Pr", "2a", 0.7868, 0.2466, 0.7678], ["Pr", "2a", 0.9288, 0.4693, 0.0202], ["C", "2a", 0.0141, 0.1955, 0.6085], ["C", "2a", 0.0193, 0.2355, 0.1102], ["C", "2a", 0.6964, 0.4799, 0.6784], ["C", "2a", 0.7589, 0.4062, 0.1742], ["C", "2a", 0.7673, 0.02, 0.6557], ["C", "2a", 0.8067, 0.4492, 0.6292], ["C", "2a", 0.8293, 0.0952, 0.1599], ["C", "2a", 0.8396, 0.3357, 0.6718], ["C", "2a", 0.8795, 0.0506, 0.6077], ["C", "2a", 0.88, 0.3803, 0.1168], ["C", "2a", 0.9014, 0.165, 0.6563], ["C", "2a", 0.9101, 0.2665, 0.1596], ["C", "2a", 0.9502, 0.1205, 0.1044], ["C", "2a", 0.9598, 0.3096, 0.614], ["Cl", "2a", 0.2048, 0.4738, 0.4081], ["Cl", "2a", 0.2693, 0.0269, 0.3887], ["Cl", "2a", 0.2727, 0.4131, 0.9121], ["Cl", "2a", 0.3429, 0.0838, 0.8903], ["Cl", "2a", 0.3599, 0.3587, 0.3937], ["Cl", "2a", 0.4399, 0.1325, 0.3727], ["Cl", "2a", 0.4444, 0.3031, 0.876], ["Cl", "2a", 0.512, 0.2438, 0.3794], ["Cl", "2a", 0.5115, 0.1903, 0.8756]], "relaxed_in": "r²SCAN", "starting_structure": "a calculated one from the Materials Project"}, "ground_state": {"method": "r²SCAN", "program": "our DFT code", "energy_above_hull_meV_per_atom": 0, "magnetic_order_without_4f_moments": "none"}, "run_times": {"this_property": ["Our DFT code, r²SCAN single point with Bader charges (74 atoms, 60 k-points): 11 min on 16 vCPUs (Intel Xeon)."]}}